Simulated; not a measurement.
{"formula": "ZrBr3", "space_group": "P6_3/mcm", "property": "altermagnetism and spin splitting", "method": {"name": "r²SCAN+rVV10", "program": "dft", "known_error": "Its classing of a given order agreed with a second analysis for all 137 antiferromagnets in our tests, so it is as sure as the calculated order and structure."}, "notes": ["These values belong to the calculated collinear order, which may well not be the real one, and another order would have others.", "The remaining notes are on the crystal's structure and ground state.", "r²SCAN+rVV10 can choose the wrong magnetic order, or give one to a crystal that really has none."], "caution": "Some of these results are doubtful; see the notes after them.", "structure": {"cell": {"a": 6.748, "c": 6.211}, "sites": [["Zr", "2b", 0, 0, 0], ["Br", "6g", 0.3267, 0, 0.25]], "relaxed_in": "r²SCAN+rVV10", "starting_structure": "a calculated one from the Materials Project"}, "values": {"is_altermagnet": false, "largest_spin_moment_within_a_sphere_μB": 0.17, "best_other_order_less_best_altermagnet_meV_per_magnetic_atom": -0.3}, "ground_state": {"method": "r²SCAN+rVV10", "program": "dft", "energy_above_hull_meV_per_atom": 0, "magnetic_order": "antiferromagnetic"}, "notes_on_the_results": {"notes": ["In the calculated order, spins are opposed in all of the Zr–Zr pairs at 3.11 Å. The real crystal's pattern can be another.", "It isn't an altermagnet, since a translation takes one spin's atoms to the other's, which makes the two spins' bands the same at every k-point. Of the orders that were searched, the best altermagnet lies within 1 meV per Zr of it, which is too close to rank. That compares the best order of each sort on the structure and k-points of the search's rougher runs, and so leaves out what each gains by relaxing.", "The remaining notes are on the crystal's structure and ground state.", "In r²SCAN+rVV10, a gap as narrow as this crystal's is often half the real one, or less."]}}